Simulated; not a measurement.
{"formula": "BaYPt2Zn2", "space_group": "P-3m1", "property": "relaxed structure and formation energy", "method": {"name": "r²SCAN", "program": "our DFT code", "known_error": "On alloys and other crystals with few anions or none in our tests, it missed measured formation enthalpies by 0.05 eV per atom and volumes by 1.5% on average. Its competing phases and elements may have used any of our builds. Put on one zero, their energies agreed within 0.13 meV per atom in nine of ten, but about one magnetic run in fifty ended in another state."}, "notes": ["A learned potential took the relaxation's first steps, and DFT finished it. No distortion of lower symmetry was looked for, except any that an order of spins or orbitals brings, so the crystal may be unstable against one.", "The values with spin–orbit coupling rest on a further run, with no atom moved. All the others leave it out. In our tests on six compounds, our DFT code and VASP differed by 0.01 eV per atom on average in the coupling's effect on the formation energy.", "The hull is built from a list of measured and predicted phases of these elements, in the same method. Most of those were relaxed by a learned potential and then loosely by DFT, which in a few left the potential's cell as it was.", "In our tests the cohesive energies of 22 transition metals missed by 0.4 eV per atom on average, and a compound carries its elements' errors in proportion.", "The states at the Fermi level are averaged over about 0.1 eV.", "Our list of phases has no other structure of this formula, so none was compared."], "values": {"formation_energy_eV_per_atom": -0.874, "energy_above_hull_meV_per_atom": 15, "cohesive_energy_eV_per_atom": 4.28, "band_gap_eV": 0.0, "states_at_fermi_level_per_eV_per_atom": 0.62, "unenhanced_sommerfeld_coefficient_mJ_per_K2_per_mol_of_atoms": 1.46, "density_g_per_cm3": 8.99, "volume_Å3_per_atom": 23.01, "magnetic_order": "none", "formation_energy_with_spin_orbit_eV_per_atom": -0.853, "band_gap_with_spin_orbit_eV": 0.0, "states_at_fermi_level_with_spin_orbit_per_eV_per_atom": 0.56, "dimensions_of_bonding": 3, "is_polar": false, "nearest_neighbours_Å": {"Pt–Zn": 2.56, "Y–Pt": 3.01, "Ba–Zn": 3.52}, "neighbours": {"Ba": "6 Zn at 3.52 Å and 6 Pt at 3.56 Å", "Y": "6 Pt at 3.01 Å and 6 Zn at 3.04 Å", "Pt": "4 Zn (3 at 2.56 and 1 at 3.21 Å), 3 Y at 3.01 Å and 3 Ba at 3.56 Å", "Zn": "4 Pt (3 at 2.56 and 1 at 3.21 Å), 3 Y at 3.04 Å and 3 Ba at 3.52 Å"}, "lowest_mixture_of_other_formulas": [{"formula": "BaPtZn", "space_group": "P6_3/mmc", "share_of_atoms": 0.5, "formation_energy_eV_per_atom": -0.738, "structure_is_from": "OQMD"}, {"formula": "YPtZn", "space_group": "Pnma", "share_of_atoms": 0.5, "formation_energy_eV_per_atom": -1.04, "structure_is_by_analogy": true}], "energy_above_that_mixture_meV_per_atom": 15}, "structure": {"cell": {"a": 4.441, "c": 8.084}, "sites": [["Ba", "1a", 0, 0, 0], ["Y", "1b", 0, 0, 0.5], ["Pt", "2d", "1/3", "2/3", 0.3047], ["Zn", "2d", "1/3", "2/3", 0.702]], "relaxed_in": "r²SCAN", "before_relaxation": {"source": "a calculated one from the Alexandria database", "space_group": "P-3m1", "cell": {"a": 4.502, "c": 8.033}, "sites": [["Ba", "1a", 0, 0, 0], ["Y", "1b", 0, 0, 0.5], ["Pt", "2d", "1/3", "2/3", 0.3055], ["Zn", "2d", "1/3", "2/3", 0.7003]]}}, "notes_on_the_results": {"notes": ["The formation energy is relative to bcc Ba, hcp Y (ferromagnetic in r²SCAN, unlike the real metal; the moments lower that metal by about 40 meV per Y atom), fcc Pt and hcp Zn.", "No lower state came from starting with parallel spins."]}, "run_times": {"relaxation_and_ground_state": ["The learned potential PET-MAD, first guess at the structure, which DFT may not use (6 atoms): 11 s on 4 vCPUs (AMD EPYC).", "Our DFT code, r²SCAN single point, 5 runs (6 atoms): from 6 s (288 k-points, light settings) to 13 s (726 k-points) on 4 vCPUs (AMD EPYC), summing to 47 s.", "Our DFT code, r²SCAN relaxation (6 atoms, 375 k-points, 6 steps): 20 s on 4 vCPUs (AMD EPYC).", "Our DFT code, r²SCAN single point with band energies (6 atoms, 375 k-points, bands at 208 k-points): 13 s on 4 vCPUs (AMD EPYC).", "Our DFT code, r²SCAN single point with density of states (6 atoms, 196 k-points, 1,568-point k-mesh for the density of states): 18 s on 4 vCPUs (AMD EPYC).", "Our DFT code, r²SCAN+SOC single point with density of states (6 atoms, 196 k-points, 1,568-point k-mesh for the density of states): 21 s on 16 vCPUs (AMD EPYC).", "Together these used 13 vCPU-minutes."]}}